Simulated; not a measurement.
{"formula": "ZnSiSb2", "space_group": "I-42d", "property": "Seebeck coefficient against doping and temperature", "of": {"carriers": "electrons"}, "method": {"name": "Boltzmann equation at a constant relaxation time, on HSE06's bands with spin–orbit coupling, as our own script fitted them to its levels and r²SCAN's", "program": "The DFT code and BoltzTraP2 26.3.1", "known_error": "In our tests on 16 doped crystals with gaps under 1 eV in r²SCAN, it missed 66 measured coefficients by 20 μV/K in the median, and nine in ten by under 70."}, "notes": ["BoltzTraP2 interpolated the bands from 405 k-points that symmetry leaves distinct, and misses further points near the edges by about 2 meV.", "Each mass is that of one parabolic band with as many electrons and the same conductivity or Seebeck coefficient. Those are of the electrons alone, and count the undoped crystal's own among them.", "The values without an axis are for grains of all orientations side by side.", "While one sign of carrier conducts, the coefficient depends on how the relaxation time changes with energy, and not on its length. The second set of values has scattering in proportion to the density of states, which in doped crystals missed measurements by more, nearly always falling short, and sometimes had the wrong sign.", "The highest power factor is sought among the dopings of 10¹⁷ to 10²¹ per cm³ that give the coefficient the carriers' own sign, and leave the Fermi level within 0.5 eV of the gap.", "Doping only moves the Fermi level in the static crystal's bands, which is crude at 10²¹ per cm³. Phonon drag and polarons are left out, and whether the crystal can be so doped or so heated isn't calculated.", "The remaining notes are on the crystal's structure and ground state.", "Without spin–orbit coupling, a narrow gap in r²SCAN+rVV10 of a compound of Sb, Te, Hg or Tl can be too wide as well as too narrow.", "With spin–orbit coupling a gap in r²SCAN+rVV10 is usually too narrow, so it needn't be nearer the real one than the gap without."], "caution": "Some of these results are doubtful; see the notes after them.", "values": {"net_doping_per_cm3": [1e+18, 1e+19, 1e+20, 1e+21], "seebeck_coefficient_microvolt_per_K": {"300 K": [-511, -320, -153, -49], "600 K": [-625, -428, -238, -93], "900 K": [-666, -489, -295, -128]}, "seebeck_coefficient_with_scattering_by_density_of_states_microvolt_per_K": {"300 K": [-375, -194, -93, -17], "600 K": [-524, -330, -161, -40], "900 K": [-521, -400, -214, -65]}, "seebeck_coefficient_by_axis_microvolt_per_K": {"a": {"300 K": [-506, -316, -152, -52], "600 K": [-626, -429, -241, -96], "900 K": [-669, -492, -299, -132]}, "c": {"300 K": [-520, -328, -154, -44], "600 K": [-623, -425, -234, -86], "900 K": [-661, -482, -288, -120]}}, "conductivity_over_relaxation_time_1e18_per_ohm_m_s": {"300 K": [0.098, 0.97, 9.2, 80], "600 K": [0.089, 0.89, 8.7, 77], "900 K": [0.085, 0.82, 8.1, 72]}, "conductivity_over_relaxation_time_by_axis_1e18_per_ohm_m_s": {"a": {"300 K": [0.093, 0.92, 8.6, 77], "600 K": [0.084, 0.84, 8.2, 75], "900 K": [0.081, 0.79, 7.8, 71]}, "c": {"300 K": [0.11, 1.1, 11, 84], "600 K": [0.1, 1.0, 9.8, 81], "900 K": [0.093, 0.9, 8.9, 75]}}, "undoped_seebeck_coefficient_microvolt_per_K": {"600 K": -66, "900 K": -75}, "undoped_seebeck_coefficient_with_scattering_by_density_of_states_microvolt_per_K": {"600 K": 577, "900 K": 388}, "undoped_seebeck_coefficient_by_axis_microvolt_per_K": {"a": {"600 K": -43, "900 K": -63}, "c": {"600 K": -107, "900 K": -97}}, "undoped_conductivity_over_relaxation_time_1e18_per_ohm_m_s": {"600 K": 0.00032, "900 K": 0.018}, "undoped_conductivity_over_relaxation_time_by_axis_1e18_per_ohm_m_s": {"a": {"600 K": 0.00031, "900 K": 0.018}, "c": {"600 K": 0.00034, "900 K": 0.019}}, "undoped_carriers_of_each_sign_per_cm3": {"600 K": 1800000000000000.0, "900 K": 1.1e+17}, "fermi_level_above_the_conduction_band_bottom_eV": {"300 K": [-0.07, -0.01, 0.07, 0.26], "600 K": [-0.22, -0.1, 0.03, 0.25], "900 K": [-0.4, -0.22, -0.03, 0.22]}, "conductivity_mass_in_electron_masses": {"300 K": [0.29, 0.29, 0.31, 0.35], "600 K": [0.32, 0.32, 0.32, 0.37], "900 K": [0.34, 0.34, 0.35, 0.39]}, "seebeck_mass_in_electron_masses": {"300 K": [1.1, 1.2, 1.4, 1.6], "600 K": [1.4, 1.4, 1.4, 1.6], "900 K": [1.5, 1.5, 1.5, 1.6]}, "highest_power_factor_over_relaxation_time_1e10_W_per_m_K2_s": {"300 K": 22, "600 K": 68, "900 K": 120}, "doping_at_that_power_factor_per_cm3": {"300 K": 2e+20, "600 K": 7e+20, "900 K": 8e+20}, "seebeck_coefficient_at_that_power_factor_microvolt_per_K": {"300 K": -126, "600 K": -113, "900 K": -140}, "gap_of_these_bands_eV": 1.02}, "structure": {"cell": {"a": 6.038, "c": 11.898}, "sites": [["Zn", "4a", 0, 0, 0], ["Si", "4b", 0, 0, 0.5], ["Sb", "8d", 0.2541, 0.25, 0.125]], "relaxed_in": "r²SCAN+rVV10", "starting_structure": "a calculated one from the Alexandria database"}, "ground_state": {"method": "r²SCAN+rVV10", "program": "dft", "energy_above_hull_meV_per_atom": 40, "magnetic_order": "none"}, "notes_on_the_results": {"notes": ["The bands are r²SCAN's, corrected by a fit to HSE06's own levels at 52 k-points. Near the edges the fit misses a point that is left out of it by about 7 meV, on average.", "The bands have a gap of 1.02 eV, against a gap of 0.67 eV in r²SCAN with spin–orbit coupling.", "Within 0.3 eV of their bottom, the conduction bands have minima at the zone-boundary point k = (0.5, 0.5, 0) (2 valleys), at a point near k = (0.08, 0, 1) (4 valleys, in one spin–orbit branch, 0.04 eV higher), at the zone-boundary point k = (0, 0, 1) (one valley, shared by 3 bands of one spin, 0.04 eV higher), at a point near k = (0, 0, 0.36) (2 valleys, 0.18 eV higher) and further off at other points. Here k is in the reciprocal axes of the conventional cell. Valleys with a barrier of under 15 meV between them count as one. Where the coupling parts the spins, a valley that is named for a point may lie beside it.", "The undoped crystal's own electrons and holes change the coefficient by 10 μV/K or more up to 10¹⁸ per cm³ at 900 K, and the second set's often at heavier doping and lower temperature too. Those values hang on the gap, and on giving electrons and holes the same relaxation time.", "The undoped values hang on the gap, and the coefficient above all on the assumption that electrons and holes have the same relaxation time. At 600 and 900 K the two sets disagree even in its sign, so the bands alone don't settle it. At 600 K they hold only for a perfect crystal, since a real one's defects can outnumber so few carriers. At 600 K the coefficient can be tens of μV/K off, since the sums count no state over 18 kT from the Fermi level. At 300 K the gap is too wide for the sums to give them."]}, "run_times": {"this_property": ["r²SCAN single point, 2 runs (8 atoms): 7 s (75 k-points) and 12 s (200 k-points) on 4 vCPUs (AMD EPYC).", "r²SCAN single point with band energies, 2 runs (8 atoms, 5×5×5 k-mesh): 12 s (bands at 24 k-points) and 17 s (bands at 70 k-points) on 4 vCPUs (AMD EPYC).", "r²SCAN+SOC single point with band energies, 7 runs (8 atoms, 5×5×5 k-mesh): from 9 s (bands at 4 k-points) to 38 s (bands at 124 k-points) on 16 vCPUs (AMD EPYC), summing to 2.8 min.", "Gaussian-process model of a hybrid's correction to the bands, 3 runs: 2 to 3 s each on 4 vCPUs (AMD EPYC), summing to 8 s.", "HSE06+SOC single point with band energies, 2 runs (8 atoms, 16 k-points, light settings): 2.6 min (bands at 20 k-points) and 3.1 min (bands at 27 k-points) on 16 vCPUs (AMD EPYC).", "BoltzTraP2, band interpolation and Boltzmann transport (8 atoms, 18 bands, 405 irreducible k-points): 13 s on 4 vCPUs (AMD EPYC).", "BoltzTraP2, band interpolation and search for valleys (8 atoms, 18 bands, 405 irreducible k-points): 12 s on 4 vCPUs (AMD EPYC).", "Together these used 2.4 vCPU-hours."]}}